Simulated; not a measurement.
{"formula": "Ho2Ni3B6", "space_group": "Cmmm", "property": "Bader charges", "method": {"name": "r²SCAN, with Bader's analysis of the density", "program": "our DFT code", "known_error": "In our tests on ten compounds of lanthanides with 4f in the core, our DFT code's charge on the lanthanide was 0.03 to 0.08 e higher than VASP's, and no other element's differed by more."}, "notes": ["Sites are numbered by element in the order of the structure's list, and are given only where an element's atoms differ by 0.05 e or more.", "A Bader charge is not an oxidation state: in a salt it's usually smaller, and in an alloy it also counts how the atoms share the space.", "Our own script averages the atoms' charges, and gives any maximum of the density on a bond between two like atoms of a non-metal or metalloid to those atoms.", "Electrons between the atoms, as in an electride, count as an atom's unless the density has a maximum there.", "The remaining notes are on the crystal's structure and ground state.", "Ho is calculated as trivalent, with its 4f electrons held in the core, so their moment and levels are left out. Its PAW file is pslibrary's, regenerated with an added f projector that was set by agreement with VASP."], "caution": "The crystal's structure or ground state is in some doubt; see the notes after the results.", "values": {"mean_charges_e": {"Ho": 1.73, "Ni": -0.13, "B": -0.51}, "charges_of_unlike_sites_e": {"B1": -0.47, "B2": -0.53}, "mean_basin_volumes_Å3": {"Ho": 13.3, "Ni": 11.3, "B": 8.9}}, "structure": {"cell": {"a": 7.673, "b": 8.605, "c": 3.444}, "sites": [["Ho", "4i", 0, 0.2248, 0], ["Ni", "2c", 0.5, 0, 0.5], ["Ni", "4g", 0.2735, 0, 0], ["B", "4h", 0.113, 0, 0.5], ["B", "8q", 0.2341, 0.3507, 0.5]], "relaxed_in": "r²SCAN", "starting_structure": "a calculated one from the Materials Project"}, "ground_state": {"method": "r²SCAN", "program": "our DFT code", "energy_above_hull_meV_per_atom": 0, "magnetic_order_without_4f_moments": "ferromagnetic"}, "notes_on_the_results": {"notes": ["The remaining notes are on the crystal's structure and ground state.", "DFT often gives a metal weak moments, outside its 4f shells, that the real one lacks, so this one's may not be real."]}, "run_times": {"this_property": ["Our DFT code, r²SCAN single point with Bader charges (11 atoms, 768 k-points, spin-polarised): 45 s on 16 vCPUs (AMD EPYC)."]}}